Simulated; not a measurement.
{"formula": "SrCu2(BO3)2", "space_group": "I-42m", "property": "surface energy and band edges", "of": {"face": "(1 0 3)", "terminations": ["O, with Cu at 0.10 Å beneath it as cut", "SrCu2B2O6, with O at 0.51 Å beneath it as cut"]}, "method": {"name": "r²SCAN on a slab, with HSE06 for the band edges that are marked so", "program": "dft", "known_error": "Magnets with a gap are untested, and on ten faces of other crystals ionisation energies were on average 0.8 eV too low in r²SCAN and 0.4 eV off in HSE06, and up to 1.7 and 1.1 too low."}, "notes": ["The slab was started in the crystal's magnetic order, and no other was tried at the face.", "The band edges are the crystal's own, and leave out the face's states in the gap, which either side may hold.", "The moments are sizes, for each element's outermost atoms, however deep those lie. Each is within a sphere whose radius is about 0.4 of its atom's shortest bond, so a change in that bond at the face changes the value by that alone.", "The cut breaks 9.6 Sr–O (2.60 to 2.65 Å) and 1.6 Cu–O (1.93 Å) bonds per nm², for the two new faces together.", "The slab's two sides differ, so its energy and stress are their means, and any pair of numbers is in the order of the terminations.", "The slab's atoms weren't shaken in DFT, so any distortion that orders the orbitals at the face may have been missed. In our tests with a U on six faces whose ions have a choice of orbitals, shaking lowered two surface energies, by 12 and 23%.", "The slab is bare and stoichiometric. A learned potential (PET-OMat) chose its cut and starting positions, from which r²SCAN relaxed it, with its middle held. A reconstruction may have been missed.", "The remaining notes are on the crystal's structure and ground state.", "A non-collinear magnetic order, of which none was calculated, may be lower.", "r²SCAN can choose the wrong magnetic order, or give one to a crystal that really has none."], "caution": "Some of these results are doubtful; see the notes after them.", "values": {"mean_surface_energy_J_per_m2": 0.61, "ionisation_energy_eV": [4.61, 4.6], "electron_affinity_eV": [3.13, 3.12], "ionisation_energy_hse06_eV": [5.75, 5.74], "electron_affinity_hse06_eV": [1.91, 1.89], "filled_surface_states_above_valence_top_eV": 0.49, "empty_surface_states_below_conduction_bottom_eV": 0.17, "mean_tensile_surface_stress_averaged_over_directions_N_per_m": -0.3, "outer_atoms_move_out_from_slab_middle_A": [{"O": -0.71}, {"O": {"least": -0.38, "greatest": -0.11}, "Cu": -0.29, "B": -0.23, "Sr": -0.19}], "moment_within_spheres_of_topmost_atoms_μB": [{"Cu": 0.5}, {"Cu": 0.51}], "their_moment_within_spheres_in_the_crystal_μB": [{"Cu": 0.65}, {"Cu": 0.65}]}, "structure": {"cell": {"a": 8.999, "c": 6.682}, "sites": [["Sr", "4c", 0, 0.5, 0], ["Cu", "8i", 0.1148, 0.1148, 0.2233], ["B", "8i", 0.2042, 0.2042, 0.7581], ["O", "8i", 0.0982, 0.0982, 0.787], ["O", "16j", 0.1462, 0.328, 0.2447]], "relaxed_in": "r²SCAN", "starting_structure": "a measured one from the Crystallography Open Database", "slab": {"atoms": 176, "thickness_A": 17.3, "surface_cell": {"a": 9.0, "b": 14.62, "gamma": 107.9}}}, "ground_state": {"method": "r²SCAN", "program": "dft", "energy_above_hull_meV_per_atom": 35, "magnetic_order": "antiferromagnetic"}, "notes_on_the_results": {"notes": ["The surface stress isn't converged with thickness: a thinner slab gives 0.0 N/m.", "Another cut of this face, which the learned potential puts about as low or lower, wasn't calculated to the end or failed a check.", "The remaining notes are on the crystal's structure and ground state.", "Without a U, the gap in r²SCAN of a compound with moments on an open d shell can be several times too narrow."]}, "run_times": {"this_property": ["The learned potential PET-OMat, first guess at the structure, which DFT may not use (22 atoms): 10 s on 4 vCPUs (AMD EPYC).", "The learned potential PET-OMat, screening and relaxations of candidate slabs, 5 runs: from 9 s (at most 96 atoms) to 9.9 min (at most 96 atoms, 8 faces) on 16 vCPUs (AMD EPYC), summing to 26 min.", "r²SCAN single point, 20 runs (spin-polarised): from 16 s (22 atoms, 45 k-points) to 6.5 min (176 atoms, 8 k-points, cell with vacuum) on 16 vCPUs (AMD EPYC), summing to 47 min.", "r²SCAN single point, 2 runs (176 atoms, 28 k-points, spin-polarised, cell with vacuum): 13 to 15 min each on 32 vCPUs (Intel Xeon).", "r²SCAN relaxation in a fixed cell, 8 runs (spin-polarised, cell with vacuum): from 65 s (44 atoms, 9 k-points, 6 steps) to 13 min (176 atoms, 6 k-points, 8 steps) on 16 vCPUs (AMD EPYC), summing to 36 min.", "r²SCAN single point with band energies, 4 runs (spin-polarised, cell with vacuum): from 2.5 min (66 atoms, 16 k-points, bands at 20 k-points) to 15 min (176 atoms, 8 k-points, bands at 17 k-points) on 16 vCPUs (AMD EPYC), summing to 38 min.", "r²SCAN single point with band energies (22 atoms, 3×3×3 k-mesh, bands at 1 k-point, spin-polarised): 20 s on 4 vCPUs (AMD EPYC).", "HSE06 single point with band energies (22 atoms, 3×3×3 k-mesh, bands at 7 k-points, spin-polarised): 48 s on 16 vCPUs (AMD EPYC).", "HSE06 single point, 3 runs (spin-polarised, cell with vacuum): from 3.7 min (44 atoms, 9 k-points) to 13 min (110 atoms, 4 k-points) on 16 vCPUs (AMD EPYC), summing to 22 min.", "Together these used 60 vCPU-hours.", "These runs were for 4 cuts of its faces together."]}}